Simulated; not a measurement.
{"formula": "Sr2AgSb", "space_group": "Fm-3m", "property": "effective masses", "method": {"name": "r²SCAN+rVV10 without spin–orbit coupling or phonons, as the bare bands' conductivity masses, averaged over each edge's carriers at 300 K", "program": "The DFT code and BoltzTraP2 26.3.1", "known_error": "In our tests against HSE06 with spin–orbit coupling, r²SCAN's mean masses were 8% off for the electrons of 12 semiconductors and 13% off for the holes of nine, which were mostly too light."}, "notes": ["The distance to the next band is the least at one k-point, among the states within 0.1 eV of the edge.", "Coordinates of k are in the reciprocal axes of the conventional cell."], "caution": "Some of these results are doubtful; see the notes after them.", "values": {"electron_mass_mₑ": 0.17, "electron_density_of_states_mass_mₑ": 1.2, "effective_density_of_conduction_states_at_300_K_per_cm3": 3.4e+19, "conduction_bottom_at": "near k = (0.39, 0.01, 0)", "distance_to_the_next_conduction_band_eV": 0.71, "hole_mass_mₑ": 0.11, "hole_density_of_states_mass_mₑ": 0.62, "effective_density_of_valence_states_at_300_K_per_cm3": 1.2e+19, "valence_top_at": "L", "distance_to_the_next_valence_band_eV": 1.81}, "structure": {"cell": {"a": 7.884}, "sites": [["Sr", "8c", 0.25, 0.25, 0.25], ["Ag", "4a", 0, 0, 0], ["Sb", "4b", 0.5, 0.5, 0.5]], "relaxed_in": "r²SCAN+rVV10", "starting_structure": "a calculated one from the Alexandria database"}, "ground_state": {"method": "r²SCAN+rVV10", "program": "dft", "energy_above_hull_meV_per_atom": 85, "magnetic_order": "none"}, "notes_on_the_results": {"notes": ["Spin–orbit coupling may invert these bands, which would make these masses false.", "The remaining notes are on the crystal's structure and ground state.", "In r²SCAN+rVV10, a gap as narrow as this crystal's is often half the real one, or less."]}, "run_times": {"this_property": ["r²SCAN+rVV10 single point with band energies, 7 runs (4 atoms, 6×6×6 k-mesh): from 4 s (bands at 22 k-points) to 9 s (bands at 320 k-points) on 4 vCPUs (AMD EPYC), summing to 45 s.", "BoltzTraP2, band interpolation and Boltzmann transport (4 atoms, 4 bands, 573 irreducible k-points): 17 s on 4 vCPUs (AMD EPYC).", "Together these used 4.1 vCPU-minutes."]}}